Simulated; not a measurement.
{"formula": "MnPd5Cu2", "space_group": "I4/mmm", "property": "orbital make-up of the electronic states", "method": {"name": "r²SCAN, with Löwdin's projections of the states", "program": "our DFT code", "known_error": "In our tests on 61 crystals, our DFT code and VASP agreed within 0.05 eV on a centre and 1 point on a share nine times in ten, but another choice of orbitals often changes a share by 10 to 60% of itself, and typically moves a centre by 0.1 eV, or by 0.3 for an early metal's d and 0.7 for a metal's p."}, "notes": ["Our DFT code projects the states on free atoms' orbitals, made orthogonal by Löwdin's method, and our own script averages over energy, so counts and shares are approximate.", "A shell's centre is the mean energy of the middle 80% of its filled states, over all its element's atoms, and its marks are the means around their 10% and 90% points. Its count includes its share of the bonds, so a formally empty shell has one too.", "Energies are from the Fermi level, and states are counted down to −12 eV. A shell may have gaps between its marks, so its centre is a mean and needn't be a level. Weight in a distant band can pull a mark far out, and the centre too.", "Densities of states are of both spins, and are converged to about 5%, except beside narrow peaks and in dips. Those at the Fermi level are averaged over about 0.1 eV, so beside a steep edge they take in its tail.", "The rest of the states lies in shells that aren't named, such as most elements' outer s, or in no orbital, as between the atoms. Most metals' empty p shells aren't projected on, so their neighbours' counts and shares take in part of that weight.", "The remaining notes are on the crystal's structure and ground state.", "r²SCAN can give a metal moments that are too large, or that the real one lacks, and can choose the wrong order."], "caution": "The crystal's structure or ground state is in some doubt; see the notes after the results.", "structure": {"cell": {"a": 5.558, "c": 7.315}, "sites": [["Mn", "2a", 0, 0, 0], ["Pd", "2b", 0, 0, 0.5], ["Pd", "8f", 0.25, 0.25, 0.25], ["Cu", "4c", 0, 0.5, 0]], "relaxed_in": "r²SCAN", "starting_structure": "a calculated one from the Alexandria database"}, "values": {"filled_shells": {"Mn 3d": {"electrons_per_atom": 5.4, "centre_eV": -3.13, "lower_mark_eV": -4.8, "upper_mark_eV": -1.3}, "Pd 4d": {"electrons_per_atom": 9.4, "centre_eV": -2.74, "lower_mark_eV": -4.7, "upper_mark_eV": -0.8}, "Cu 3d": {"electrons_per_atom": 9.8, "centre_eV": -2.28, "lower_mark_eV": -3.9, "upper_mark_eV": -1.0}}, "states_at_the_fermi_level_per_eV_per_atom": 0.59, "mean_states_per_eV_per_atom_in_ranges_from_the_fermi_level": {"−1.5 to 0 eV": 1.48, "−0.3 to 0 eV": 0.68, "0 to 0.3 eV": 0.46, "0 to 1.5 eV": 0.33}, "shares_at_the_fermi_level_percent": {"Pd 4d": 72, "Cu 3d": 6, "Mn 3d": 2, "the rest": 20}, "states_at_the_fermi_level_per_eV_per_atom_of_its_element": {"Mn 3d": 0.11, "Pd 4d": 0.68, "Cu 3d": 0.13}}, "ground_state": {"method": "r²SCAN", "program": "our DFT code", "energy_above_hull_meV_per_atom": 34, "magnetic_order": "antiferromagnetic"}, "notes_on_the_results": {"notes": ["Within 1.5 eV of the Fermi level the density of states, per eV and atom and averaged over about 0.1 eV, is highest (2.27) at −0.75 eV. Within 1.5 eV of the Fermi level it is lowest (0.28) at +1.10 eV.", "The remaining notes are on the crystal's structure and ground state.", "The crystal's relaxation moved far from the starting structure."]}, "run_times": {"this_property": ["Our DFT code, r²SCAN single point with density of states (32 atoms, 5×5×5 k-mesh, 10×10×10 k-mesh for the density of states, spin-polarised): 3.1 min on 16 vCPUs (AMD EPYC)."]}}